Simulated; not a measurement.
{"formula": "Sc3Al2B2", "space_group": "Cmmm", "property": "magnetic ground state among collinear orders", "method": {"name": "r²SCAN", "program": "dft", "known_error": "On metals with no moment on V to Ni or in an f shell in our tests, it told rightly whether a magnet has a net moment or is an antiferromagnet in 4 of 7, gave moments to 7 of 18 that have no magnetic order, and made weak magnets' moments several times too large. Its competing phases and elements may have used any of our builds. Put on one zero, their energies agreed within 0.13 meV per atom in nine of ten, but about one magnetic run in fifty ended in another state."}, "notes": ["The moments are spins alone, and a site's is that within a sphere whose radius is about 0.4 of its atom's shortest bond.", "A label such as Sc1 counts that element's sites, in the structure's order."], "caution": "Some of these results are doubtful; see the notes after them.", "structure": {"cell": {"a": 3.188, "b": 18.374, "c": 3.61}, "sites": [["Sc", "2a", 0, 0, 0], ["Sc", "4i", 0, 0.1803, 0], ["Al", "4j", 0, 0.4067, 0.5], ["B", "4j", 0, 0.2734, 0.5]], "relaxed_in": "r²SCAN", "starting_structure": "a calculated one, made by putting other elements into a structure from the Materials Project or the Crystallography Open Database and relaxing it with the learned potential PET-OMat"}, "values": {"magnetic_order": "antiferromagnetic", "kind_of_order_is_decided_in_this_method": true, "net_moment_μB_per_formula_unit": 0.0, "site_moments_μB": {"Sc1": [0.18, -0.18]}, "list_of_orders": [{"order": "the ground state's order (spins opposed in all of the Sc1–Sc1 pairs at 3.60 Å and all at 9.33 Å)", "energy_meV_per_magnetic_atom": -5.1}, {"order": "spins opposed in all of the Sc1–Sc1 pairs at 3.60 Å and none at 9.33 Å", "energy_meV_per_magnetic_atom": -3.2}, {"order": "no moments", "energy_meV_per_magnetic_atom": 0}]}, "ground_state": {"method": "r²SCAN", "program": "dft", "energy_above_hull_meV_per_atom": 25}, "notes_on_the_results": {"notes": ["By their coarse meshes of k-points, the list's energies can be several meV off.", "Spins are parallel out to 3.19 Å, and opposed in all of the Sc1–Sc1 pairs at 3.61 Å and in all at 4.82 Å. Only some starts reach its moments, and DFT often gives such a metal moments that the real one lacks, so this one's may not be real.", "This is the lowest state found from eight collinear starts. The list's distances and energies, per magnetic atom, are from rougher runs with fewer k-points, on the structure relaxed from parallel spins. With the two compared states relaxed and with the full k-points, this state lies 6.1 meV per magnetic atom below the state without moments. The atoms that count as magnetic here are 1/3 of the Sc."]}}